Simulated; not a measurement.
{"formula": "CaMg2", "space_group": "P6_3/mmc", "property": "relaxed structure and ground state", "method": {"name": "AM05", "program": "VASP 6.6.1", "in_general": "The crystal is relaxed with density functional theory in VASP, a plane-wave PAW code, using AM05, a GGA functional, with spin. DFT starts from a learned potential's guess (PET-MAD or PET-OMat) where that lies near the starting structure, and from the starting structure too where the guess goes far. A few collinear magnetic orders are tried wherever a moment survives, and the relaxation keeps the starting symmetry unless such an order lowers it. All this is at 0 K, for perfectly ordered crystals, without zero-point energy, spin–orbit coupling, a Hubbard U or long-range dispersion forces. VASP gives the energies, forces and stresses, and our own optimiser moves the atoms and the cell, with the stress corrected for the finite cutoff."}, "values": {"volume_Å3_per_atom": 27.78, "density_g_per_cm3": 1.77, "formation_energy_eV_per_atom": -0.118, "band_gap_eV": 0.0, "magnetic_order": "none"}, "structure": {"cell": {"a": 6.211, "c": 9.978}, "sites": [["Ca", "4f", "1/3", "2/3", 0.0619], ["Mg", "2a", 0, 0, 0], ["Mg", "6h", 0.8313, 0.6626, 0.25]], "relaxed_in": "AM05", "starting_structure": "a measured one from the Crystallography Open Database", "before_relaxation": {"space_group": "P6_3/mmc", "cell": {"a": 6.261, "c": 10.157}, "sites": [["Ca", "4f", "1/3", "2/3", 0.0619], ["Mg", "2a", 0, 0, 0], ["Mg", "6h", 0.8313, 0.6626, 0.25]]}}, "measured": ["Measured at an unlisted temperature: a = 6.261 Å and c = 10.157 Å (Amerioun et al., Inorganic Chemistry, 2003; COD 4313238). The relaxed volume is 3.3% smaller. In the measured cell, the relaxed fractional coordinates put every atom within 0.01 Å of its measured place."], "notes_on_the_results": {"notes": ["Relaxed CaMg₂: space group P6_3/mmc, 12 atoms in the primitive cell, 27.78 Å³ per atom, 1.77 g/cm³", "Neighbours: Ca has 12 Mg (3 at 3.58, 6 at 3.63 and 3 at 3.64 Å) and 4 Ca (1 at 3.75 and 3 at 3.79 Å). Mg1 has 6 Mg at 3.08 Å and 6 Ca at 3.64 Å [icosahedron]. Mg2 has 6 Mg (2 at 3.07, 2 at 3.08 and 2 at 3.14 Å) and 6 Ca (2 at 3.58 and 4 at 3.63 Å) [icosahedron].", "Formation energy: −0.118 eV per atom, from fcc Ca (space group Fm-3m) and hcp Mg (space group P6_3/mmc).", "Magnetism: no moments survive from a start with parallel spins.", "Band gap (AM05): none, so it is a metal. The density of states at the Fermi level, averaged over about 0.1 eV, is 0.58 per eV per atom."]}, "run_times": {"this_calculation": ["VASP, AM05 single point, 2 runs (12 atoms): 33 s (18 k-points, spin-polarised, light settings) and 1.9 min (196 k-points) on 16 vCPUs (Intel Xeon).", "The learned potential PET-OMat, finite-difference Hessian to precondition DFT's relaxation, 2 runs (12 atoms): 7 to 12 s each on 4 vCPUs.", "VASP, AM05 relaxation, 2 runs (12 atoms, 4 steps): 2.8 min (75 k-points) and 5.2 min (196 k-points) on 16 vCPUs.", "VASP, AM05 single point with band energies (12 atoms, 196 k-points, bands at 60 k-points): 3.3 min on 16 vCPUs (AMD EPYC).", "Together these used 3.7 vCPU-hours."]}}